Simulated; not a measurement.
{"formula": "CePt3Al2", "space_group": "P6/mmm", "property": "electric field gradients and quadrupole couplings", "method": {"name": "r²SCAN", "program": "our DFT code", "known_error": "In our tests on 74 crystals, none a known magnet or with a U, 83 quadrupole couplings lay typically 10% from the measured ones, but small ones can be far off, and in four salts with nearly degenerate d orbitals Fe's Mössbauer splittings were mostly 1.6 to 3 times too large."}, "notes": ["The gradients are for atoms at rest. Vzz is the tensor's principal value of largest size. A coupling is the size of eQVzz/h, for the isotope's tabulated quadrupole moment Q (Stone, IAEA, INDC(NDS)-0833, 2021). The gradients are calculated with harder PAW data than usual, which can change the gradients at elements other than Pt by about a tenth.", "Spin–orbit coupling is left out, which can move the gradients at and beside Ce and Pt. In our tests it moved some heavy elements' by next to nothing, and Bi's in Bi₂Se₃ by over half.", "The gradient at Pt is what is left of large parts that cancel. In our repeats of gradients over 0.3 × 10²¹ V/m² that passed our other checks, our DFT code's and VASP's sizes differed by over a quarter at 3 of 36 sites of Pd and 12 of 55 of Pt.", "The remaining notes are on the crystal's structure and ground state.", "A real form can lie above another if it is made at high pressure or temperature. DFT can also misrank two forms, as r²SCAN puts rutile above anatase, and hcp Co above bcc.", "r²SCAN leaves the 4f electron of trivalent Ce at the Fermi level, which can make an insulator a metal. A partly filled 4f shell has several states in r²SCAN, and a calculation can end in one that is up to 0.1 eV per atom above the lowest.", "r²SCAN can give a metal moments that are too large, or that the real one lacks, and can choose the wrong order."], "caution": "Some of these results are doubtful; see the notes after them.", "values": {"sites": {"Ce": {"Vzz_1e21_V_per_m2": null}, "Al": {"Vzz_1e21_V_per_m2": -2.54, "asymmetry": 0.02, "isotope": "27Al", "quadrupole_coupling_size_MHz": 9.01, "highest_NQR_line_MHz": 2.7}}}, "structure": {"cell": {"a": 5.606, "c": 3.959}, "sites": [["Ce", "1a", 0, 0, 0], ["Pt", "3g", 0.5, 0, 0.5], ["Al", "2c", "1/3", "2/3", 0]], "relaxed_in": "r²SCAN", "starting_structure": "a measured one from the Crystallography Open Database"}, "ground_state": {"method": "r²SCAN", "program": "our DFT code", "energy_above_hull_meV_per_atom": 17, "magnetic_order": "antiferromagnetic", "kind_of_order_is_decided_in_this_method": false}, "notes_on_the_results": {"notes": ["In 10²¹ V/m², Vzz comes out as +3.03 (asymmetry 0.36) at Ce. That isn't given as a value, since the f shell may be partly filled, and this calculation can't be relied on for which of its orbitals are filled.", "By Löwdin's projections, Pt's d orbitals hold 8.98 electrons, and dxy + dx²−y² − (dxz + dyz)/2 − dz² is −0.04, with z along the axis of Vzz. These counts move charge from anions to cations, so they compare only between sites with like neighbours, and to about 0.03 electron. A positive imbalance makes Vzz more positive, but uneven p orbitals, which aren't counted, often outweigh it.", "At Al, a coarser mesh of k-points may change the gradient by up to a quarter, or by 0.04 × 10²¹ V/m² where it is small.", "The gradients are those of the magnetic state, whose order, uneven filling of the orbitals or slight distortion can give a site a gradient or an asymmetry that the structure's symmetry forbids. Where it makes a site's atoms differ, the largest is given. Vzz runs from ±8.76 to 9.53 at Pt. An NQR line leaves out the hyperfine field of that order, which would split it.", "Where the asymmetry is near 1, Vzz's sign and axis say little.", "The remaining notes are on the crystal's structure and ground state.", "The crystal lies 17 meV per atom above another structure of this formula, one from our own calculations in space group P-3m1.", "The magnetic order is undecided, since the states that were compared may fill their orbitals differently.", "Spin–orbit coupling takes the ground state's density of states at the Fermi level from 0.35 to 0.55 per eV per atom. So large a change may come from a sharp peak, and is then unreliable."]}, "run_times": {"this_property": ["Our DFT code, r²SCAN single point with electric field gradients, 2 runs (12 atoms, spin-polarised, 800 eV cutoff): 3.3 min (420 k-points) and 6.2 min (880 k-points) on 16 vCPUs (AMD EPYC).", "Our DFT code, r²SCAN single point (12 atoms, 420 k-points, spin-polarised): 78 s on 16 vCPUs (AMD EPYC).", "Together these used 2.9 vCPU-hours."]}}